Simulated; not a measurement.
{"formula": "BaI2", "space_group": "Pnma", "property": "relaxed structure and ground state", "method": {"name": "PBEsol", "program": "dft", "in_general": "The crystal is relaxed with density functional theory in a plane-wave PAW code, using PBEsol, a GGA functional, with spin. DFT starts from a learned potential's guess (PET-MAD or PET-OMat) where that lies near the starting structure, and from the starting structure too where the guess goes far. A few collinear magnetic orders are tried wherever a moment survives, and the relaxation keeps the starting symmetry unless such an order lowers it. All this is at 0 K, for perfectly ordered crystals, without zero-point energy, spin–orbit coupling, a Hubbard U or long-range dispersion forces.", "caveats": ["Spin–orbit coupling, which is left out, may narrow this gap. In our tests on 207 iodides, pooled over methods from PBE and r²SCAN to hybrids and G₀W₀, it took 0.2 eV off the gap in the median, and up to 0.5."]}, "structure": {"cell": {"a": 8.759, "b": 5.227, "c": 10.57}, "sites": [["Ba", "4c", 0.2481, 0.25, 0.1198], ["I", "4c", 0.0266, 0.25, 0.8323], ["I", "4c", 0.1433, 0.25, 0.4302]], "relaxed_in": "PBEsol", "starting_structure": "a measured one from the Crystallography Open Database", "before_relaxation": {"space_group": "Pnma", "cell": {"a": 8.922, "b": 5.304, "c": 10.695}, "sites": [["Ba", "4c", 0.2366, 0.25, 0.1215], ["I", "4c", 0.029, 0.25, 0.8387], ["I", "4c", 0.1393, 0.25, 0.4265]]}}, "values": {"volume_Å3_per_atom": 40.33, "density_g_per_cm3": 5.37, "formation_energy_eV_per_atom": -1.825, "band_gap_eV": 3.15, "least_direct_gap_eV": 3.15, "magnetic_order": "none"}, "measured": ["Measured at an unlisted temperature: a = 8.922 Å, b = 5.304 Å and c = 10.695 Å (Brackett et al., Journal of Physical Chemistry 67, 2132, 1963; COD 1527184). The relaxed volume is 4.4% smaller. In the measured cell, the relaxed fractional coordinates put every atom within 0.11 Å of its measured place."], "notes_on_the_results": {"notes": ["Relaxed BaI₂: space group Pnma, 12 atoms in the primitive cell, 40.33 Å³ per atom, 5.37 g/cm³", "Neighbours: Ba has 9 I at 3.41 to 3.97 Å. I1 has 5 Ba (2 at 3.59, 1 at 3.61 and 2 at 3.97 Å). I2 has 4 Ba (1 at 3.41, 2 at 3.43 and 1 at 3.50 Å).", "Formation energy: −1.825 eV per atom, from bcc Ba (space group Im-3m) and solid I₂ (space group Cmce).", "Magnetism: no moments survive from a start with parallel spins.", "Band gap (PBEsol): 3.15 eV, direct, at Γ. Spin–orbit coupling, which is left out, may narrow this gap. In our tests on 207 iodides, pooled over methods from PBE and r²SCAN to hybrids and G₀W₀, it took 0.2 eV off the gap in the median, and up to 0.5."]}, "run_times": {"this_calculation": ["PBEsol single point (12 atoms, 24 k-points, spin-polarised): 14 s on 4 vCPUs (AMD EPYC).", "PBEsol relaxation (12 atoms, 24 k-points, 6 steps): 14 s on 4 vCPUs (AMD EPYC).", "PBEsol relaxation (12 atoms, 90 k-points, 2 steps): 5 s on 16 vCPUs (AMD EPYC).", "PBEsol single point with band energies, 2 runs (12 atoms, 24 k-points): 9 s (bands at 14 k-points) and 18 s (bands at 58 k-points) on 4 vCPUs (AMD EPYC).", "Together these used 5.0 vCPU-minutes."]}}